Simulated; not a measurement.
{"formula": "BaLa8Ir5", "space_group": "C2/m", "property": "plasma frequency and Fermi velocity", "method": {"name": "r²SCAN", "program": "The DFT code and BoltzTraP2 26.3.1", "known_error": "In our tests on 28 metals, its plasma frequencies missed the measured ones by 13% in the median and were mostly too high, most of all in the magnets Fe and FeSn, at 1.7 and 2.6 times the measured."}, "notes": ["BoltzTraP2 interpolated the bands from 2731 irreducible k-points. The sums over the Fermi surface are at 300 K, without spin–orbit coupling. The plasma frequency is Drude's, unscreened. All electrons are taken to have one mean free path λ, which isn't calculated. Correlations that make electrons heavier are left out.", "These are the figures of the magnetic order that is given, and can change much with that order."], "caution": "The crystal's structure or ground state is in some doubt; see the notes after the results.", "structure": {"cell": {"a": 21.971, "b": 4.292, "c": 10.385, "beta": 103.65}, "sites": [["Ba", "2a", 0, 0, 0], ["La", "4i", 0.0727, 0, 0.6524], ["La", "4i", 0.2573, 0, 0.3378], ["La", "4i", 0.3206, 0, 0.0132], ["La", "4i", 0.4024, 0, 0.6397], ["Ir", "2d", 0, 0.5, 0.5], ["Ir", "4i", 0.1667, 0, 0.5074], ["Ir", "4i", 0.2024, 0, 0.8206]], "relaxed_in": "r²SCAN", "starting_structure": "a calculated one from the Alexandria database"}, "values": {"plasma_frequency_eV": 1.85, "rms_fermi_velocity_1e5_m_per_s": 2.46, "resistivity_times_mean_free_path_1e-16_ohm_m2": 38.1, "lowest_plasma_frequency_eV": 1.61, "highest_plasma_frequency_eV": 2.07, "resistivity_times_mean_free_path_along_best_axis_1e-16_ohm_m2": 31.6, "resistivity_times_mean_free_path_along_worst_axis_1e-16_ohm_m2": 46.2, "spin_polarisation_of_current_percent": -8}, "ground_state": {"method": "r²SCAN", "program": "dft", "energy_above_hull_meV_per_atom": 16, "magnetic_order": "ferromagnetic", "kind_of_order_is_decided_in_this_method": false}, "notes_on_the_results": {"notes": ["The plasma frequency is 2.07 eV at 4° from the normal to the ab plane, 1.84 along b and 1.61 at 4° from a, with a root mean square of 1.85.", "The resistivity times λ is 31.6 × 10⁻¹⁶ Ω m² at 5° from c, 39.4 along b and 46.2 at 5° from the normal to the bc plane, with a harmonic mean of 38.1.", "The mean plasma frequency is 1.25 eV for the majority spin and 1.36 eV for the minority spin, which add in squares. In these sums the two spins have 0.38 and 0.36 states per eV and atom, with root-mean-square velocities of 2.32 and 2.59 × 10⁵ m/s. With one relaxation time, the current's spin polarisation is 8%, in favour of the minority spin.", "The remaining notes are on the crystal's structure and ground state.", "The magnetic order is undecided, since no order with opposed spins was tried. DFT often gives a metal weak moments that the real one lacks, so this one's may not be real."]}, "run_times": {"this_property": ["r²SCAN single point with band energies, 16 runs (14 atoms, 192 k-points, spin-polarised): from 2.5 min (bands at 60 k-points) to 4.2 min (bands at 320 k-points) on 16 vCPUs (AMD EPYC), summing to 53 min.", "BoltzTraP2, band interpolation and Boltzmann transport, 5 runs (14 atoms): from 3 s (16 bands, 148 irreducible k-points) to 56 s (17 bands, 2,731 irreducible k-points) on 4 vCPUs (AMD EPYC), summing to 75 s.", "Together these used 14 vCPU-hours."]}}